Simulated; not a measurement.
{"formula": "SnS", "space_group": "Cmcm", "property": "Seebeck coefficient against doping and temperature", "of": {"carriers": "holes"}, "method": {"name": "Boltzmann equation at a constant relaxation time, on HSE06's bands with spin–orbit coupling, as our own script fitted them to its levels and r²SCAN's", "program": "The DFT code and BoltzTraP2 26.3.1", "known_error": "In our tests on 16 doped crystals with gaps under 1 eV in r²SCAN, it missed 66 measured coefficients by 20 μV/K in the median, and nine in ten by under 70."}, "notes": ["BoltzTraP2 interpolated the bands from 609 k-points that symmetry leaves distinct, and misses further points near the edges by about 1 meV.", "The undoped values hang on the gap, and the coefficient above all on the assumption that electrons and holes have the same relaxation time. At 300 and 600 K they hold only for a perfect crystal, since a real one's defects can outnumber so few carriers. At 300 K the coefficient can be tens of μV/K off, since the sums count no state over 18 kT from the Fermi level.", "Each mass is that of one parabolic band with as many holes and the same conductivity or Seebeck coefficient. Those are of the holes alone, and count the undoped crystal's own among them.", "The values without an axis are for grains of all orientations side by side.", "While one sign of carrier conducts, the coefficient depends on how the relaxation time changes with energy, and not on its length. The second set of values has scattering in proportion to the density of states, which in doped crystals missed measurements by more, nearly always falling short, and sometimes had the wrong sign.", "Doping only moves the Fermi level in the static crystal's bands, which is crude at 10²¹ per cm³. Phonon drag and polarons are left out, and whether the crystal can be so doped or so heated isn't calculated.", "The remaining notes are on the crystal's structure and ground state.", "A real form can lie above another if it is made at high pressure or temperature. DFT can also misrank two forms, as r²SCAN puts rutile above anatase, and hcp Co above bcc."], "caution": "Some of these results are doubtful; see the notes after them.", "values": {"net_doping_per_cm3": [1e+18, 1e+19, 1e+20, 1e+21], "seebeck_coefficient_microvolt_per_K": {"300 K": [331, 155, 66, null], "600 K": [442, 259, 121, null], "900 K": [273, 325, 167, null]}, "seebeck_coefficient_with_scattering_by_density_of_states_microvolt_per_K": {"300 K": [267, 97, 7, null], "600 K": [357, 173, 39, null], "900 K": [198, 226, 75, null]}, "seebeck_coefficient_by_axis_microvolt_per_K": {"a": {"300 K": [330, 154, 64, null], "600 K": [444, 257, 122, null], "900 K": [387, 330, 172, null]}, "b": {"300 K": [327, 150, 66, null], "600 K": [392, 253, 119, null], "900 K": [-305, 264, 164, null]}, "c": {"300 K": [331, 156, 67, null], "600 K": [447, 260, 121, null], "900 K": [445, 330, 165, null]}}, "conductivity_over_relaxation_time_1e18_per_ohm_m_s": {"300 K": [0.22, 2.1, 16, null], "600 K": [0.19, 1.8, 15, null], "900 K": [0.3, 1.6, 14, null]}, "conductivity_over_relaxation_time_by_axis_1e18_per_ohm_m_s": {"a": {"300 K": [0.16, 1.5, 11, null], "600 K": [0.14, 1.3, 11, null], "900 K": [0.19, 1.2, 10, null]}, "b": {"300 K": [0.047, 0.43, 3.1, null], "600 K": [0.04, 0.37, 2.9, null], "900 K": [0.19, 0.33, 2.7, null]}, "c": {"300 K": [0.45, 4.3, 33, null], "600 K": [0.39, 3.7, 31, null], "900 K": [0.51, 3.3, 28, null]}}, "undoped_seebeck_coefficient_microvolt_per_K": {"300 K": 272, "600 K": 127, "900 K": 70}, "undoped_seebeck_coefficient_with_scattering_by_density_of_states_microvolt_per_K": {"300 K": 414, "600 K": 134, "900 K": 31}, "undoped_seebeck_coefficient_by_axis_microvolt_per_K": {"a": {"300 K": 697, "600 K": 389, "900 K": 269}, "b": {"300 K": -844, "600 K": -526, "900 K": -417}, "c": {"300 K": 911, "600 K": 541, "900 K": 409}}, "undoped_conductivity_over_relaxation_time_1e18_per_ohm_m_s": {"300 K": 3.9e-05, "600 K": 0.022, "900 K": 0.24}, "undoped_conductivity_over_relaxation_time_by_axis_1e18_per_ohm_m_s": {"a": {"300 K": 2.2e-05, "600 K": 0.012, "900 K": 0.13}, "b": {"300 K": 4e-05, "600 K": 0.024, "900 K": 0.28}, "c": {"300 K": 5.5e-05, "600 K": 0.03, "900 K": 0.32}}, "undoped_carriers_of_each_sign_per_cm3": {"300 K": 110000000000000.0, "600 K": 7e+16, "900 K": 8.5e+17}, "fermi_level_below_the_valence_band_top_eV": {"300 K": [-0.03, 0.05, 0.2, null], "600 K": [-0.13, 0.0, 0.18, null], "900 K": [-0.23, -0.08, 0.14, null]}, "conductivity_mass_in_electron_masses": {"300 K": [0.13, 0.14, 0.18, null], "600 K": [0.15, 0.16, 0.19, null], "900 K": [0.18, 0.18, 0.21, null]}, "seebeck_mass_in_electron_masses": {"300 K": [0.28, 0.3, 0.49, null], "600 K": [0.35, 0.37, 0.49, null], "900 K": [0.43, 0.44, 0.51, null]}, "highest_power_factor_over_relaxation_time_1e10_W_per_m_K2_s": {"300 K": 7.1, "600 K": 22, "900 K": 41}, "doping_at_that_power_factor_per_cm3": {"300 K": 1e+20, "600 K": 2e+20, "900 K": 2e+20}, "seebeck_coefficient_at_that_power_factor_microvolt_per_K": {"300 K": 62, "600 K": 102, "900 K": 126}, "with_a_coefficient_of_at_least_100_microvolt_per_K": {"highest_power_factor_over_relaxation_time_1e10_W_per_m_K2_s": {"300 K": 5.3}, "doping_at_that_power_factor_per_cm3": {"300 K": 3e+19}, "seebeck_coefficient_at_that_power_factor_microvolt_per_K": {"300 K": 101}}, "gap_of_these_bands_eV": 0.55}, "structure": {"cell": {"a": 4.062, "b": 11.565, "c": 4.063}, "sites": [["Sn", "4c", 0, 0.1251, 0.25], ["S", "4c", 0, 0.3476, 0.25]], "relaxed_in": "r²SCAN+rVV10", "starting_structure": "a measured one from the Crystallography Open Database"}, "ground_state": {"method": "r²SCAN+rVV10", "program": "dft", "energy_above_hull_meV_per_atom": 23, "magnetic_order": "none"}, "notes_on_the_results": {"notes": ["The bands are r²SCAN's, corrected by a fit to HSE06's own levels at 66 k-points. Near the edges the fit misses a point that is left out of it by about 3 meV, on average.", "The bands have a gap of 0.55 eV, against a gap of 0.31 eV in r²SCAN with spin–orbit coupling.", "Within 0.3 eV of their top, the valence bands have maxima at a point near k = (0.42, 1, 0) (2 valleys) and at a point near k = (0, 1, 0.32) (2 valleys, 0.18 eV lower). Here k is in the reciprocal axes of the conventional cell. Valleys with a barrier of under 15 meV between them count as one.", "The undoped crystal's own electrons and holes change the coefficient by 10 μV/K or more up to 10¹⁸ per cm³ at 900 K, and the second set's often at heavier doping and lower temperature too. Those values hang on the gap, and on giving electrons and holes the same relaxation time.", "A null Seebeck coefficient at one doping is where the Fermi level would lie over 0.5 eV beyond the gap, which wasn't calculated.", "The highest power factor is sought among the dopings of 10¹⁷ to 10²¹ per cm³ that give the coefficient the carriers' own sign, and leave the Fermi level within 0.5 eV of the gap. At 300 K its coefficient is under 100 μV/K in size, so the carriers' own conduction of heat would leave a poor thermoelectric.", "The remaining notes are on the crystal's structure and ground state.", "The crystal lies 23 meV per atom above another structure of this formula, a measured one (COD 8104281) in space group Pnma.", "In r²SCAN+rVV10, a gap as narrow as this crystal's is often half the real one, or less."]}, "run_times": {"this_property": ["r²SCAN single point, 2 runs (4 atoms): 4 s (120 k-points) and 5 s (400 k-points) on 4 vCPUs.", "r²SCAN single point with band energies, 4 runs (4 atoms, 240 k-points): from 3 s (bands at 10 k-points) to 15 s (bands at 239 k-points) on 4 vCPUs, summing to 27 s.", "r²SCAN+SOC single point with band energies, 4 runs (4 atoms, 200 k-points): from 6 s (bands at 84 k-points) to 11 s (bands at 225 k-points) on 16 vCPUs (AMD EPYC), summing to 36 s.", "r²SCAN+SOC single point with band energies, 4 runs (4 atoms, 200 k-points): from 8 s (bands at 19 k-points) to 10 s (bands at 9 k-points) on 4 vCPUs (AMD EPYC), summing to 36 s.", "Gaussian-process model of a hybrid's correction to the bands, 3 runs: 2 s each on 4 vCPUs (AMD EPYC), summing to 6 s.", "HSE06+SOC single point with band energies, 2 runs (4 atoms, 75 k-points, light settings): 30 s (bands at 28 k-points) and 32 s (bands at 20 k-points) on 16 vCPUs (AMD EPYC).", "BoltzTraP2, band interpolation and Boltzmann transport (4 atoms, 4 bands, 609 irreducible k-points): 30 s on 4 vCPUs (AMD EPYC).", "BoltzTraP2, band interpolation and search for valleys (4 atoms, 4 bands, 609 irreducible k-points): 25 s on 4 vCPUs (AMD EPYC).", "Together these used 35 vCPU-minutes."]}}